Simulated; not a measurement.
{"formula": "LaMo2O7F", "space_group": "P2/c", "property": "refractive index and optical absorption", "method": {"name": "r²SCAN by independent particles, moved to HSE06's gap, without excitons, local fields, phonons or spin–orbit coupling", "program": "dft", "known_error": "In our tests on 54 crystals with direct gaps over 1.2 eV, it missed the refractive index measured below the gap by 3% on average, while Abbe numbers were about a quarter too high, and absorption near the edge was often only half the measured."}, "notes": ["r²SCAN misplaces the f levels of La, so the transitions from or to them are unreliable.", "The onsets share the error of HSE06's gap. In our tests on 35 oxides of early transition metals to which it gave over 4 eV, HSE06's gap was always wider than the measured one, mostly an edge of absorption, by 1.0 eV on average.", "Coordinates of k are in the reciprocal axes of the conventional cell.", "The remaining notes are on the crystal's structure and ground state.", "In a wide-gap oxide of Ti, V, Nb, Ta, Mo or W, the gap in r²SCAN is typically 0 to 15% below the measured edge of absorption, by our tests."], "values": {"refractive_index_at_long_wavelengths": 1.96, "electronic_permittivity": 3.83, "refractive_index_at_589_nm": 2.01, "refractive_index_at_589_nm_by_polarisation": {"at 4° from a": 1.99, "nearly perpendicular to the ab plane": 2.02, "along b": 2.02}, "birefringence_at_long_wavelengths": 0.03, "birefringence_at_589_nm": 0.037, "abbe_number": 25, "onset_of_direct_absorption_at_1_per_μm_eV": 4.79, "onset_above_band_gap_eV": 0.17, "onset_of_direct_absorption_at_10_per_μm_eV": 4.95, "direct_absorption_at_589_nm_per_μm": 0, "efficiency_of_an_ideal_solar_cell_0.5_μm_thick_by_direct_absorption_percent": 0.0}, "structure": {"cell": {"a": 4.573, "b": 6.913, "c": 11.458, "beta": 90.78}, "sites": [["La", "2e", 0, 0.1849, 0.25], ["Mo", "4g", 0.1067, 0.3465, 0.5965], ["O", "2e", 0, 0.5562, 0.25], ["O", "4g", 0.0033, 0.3578, 0.4375], ["O", "4g", 0.0199, 0.106, 0.6252], ["O", "4g", 0.4774, 0.3561, 0.6002], ["F", "2f", 0.5, 0.1943, 0.25]], "relaxed_in": "r²SCAN", "starting_structure": "a guess, made by putting other elements into another crystal's structure, and relaxing or resizing it with learned potentials"}, "ground_state": {"method": "r²SCAN", "program": "dft", "energy_above_hull_meV_per_atom": 30, "magnetic_order": "none"}, "notes_on_the_results": {"notes": ["Every transition is moved up by 1.07 eV, which makes the least direct gap 4.62 eV, as in HSE06. That is also its band gap.", "The transition across r²SCAN's least direct gap, at the zone-boundary point k = (0.5, 0.5, 0), is forbidden or nearly so: its Kane energy 2|p|²/m is under 0.01 eV. The first transition at that point whose mean Kane energy is 1 eV or more lies 1.21 eV higher.", "Some polarisation reaches 1 per μm at 4.73 eV, and at 4.90 eV all of them do, a spread of 0.16 eV. The first polarisation lies along b and the last at 22° from a, 90° apart.", "Up to 12 eV, the mean ε₂, smoothed, has peaks of 6.4 at 5.8 eV, 6.3 at 6.4 eV and 4.9 at 9.9 eV."]}, "run_times": {"this_property": ["HSE06 single point with band energies (22 atoms, 16 k-points, bands at 6 k-points): 34 s on 16 vCPUs (AMD EPYC).", "r²SCAN single point with independent-particle optics, 2 runs (22 atoms, 48 k-points): 57 s (1 k-point for the optics, 85 empty bands) and 12 min (118 empty bands) on 4 vCPUs (AMD EPYC).", "Together these used 60 vCPU-minutes."]}}